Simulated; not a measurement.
{"formula": "Ti2In3", "space_group": "P4/m", "property": "relaxed structure and formation energy", "method": {"name": "r²SCAN", "program": "dft", "known_error": "On alloys and other crystals with few anions or none in our tests, it missed measured formation enthalpies by 0.05 eV per atom and volumes by 1.5% on average. Its competing phases and elements may have used any of our builds. Put on one zero, their energies agreed within 0.13 meV per atom in nine of ten, but about one magnetic run in fifty ended in another state."}, "notes": ["A learned potential took the relaxation's first steps, and DFT finished it. No distortion of lower symmetry was looked for, except any that an order of spins or orbitals brings, so the crystal may be unstable against one.", "The hull is built from a list of measured and predicted phases of these elements, in the same method. Most of those were relaxed by a learned potential and then loosely by DFT, which in a few left the potential's cell as it was.", "In our tests the cohesive energies of 22 transition metals missed by 0.4 eV per atom on average, and a compound carries its elements' errors in proportion.", "The states at the Fermi level are averaged over about 0.1 eV.", "A label such as In1 counts that element's sites, in the structure's order.", "The formation energy is relative to ω-Ti (lower in r²SCAN than its usual form) and tetragonal In.", "Our list of phases has no other structure of this formula, so none was compared."], "caution": "Some of these results are doubtful; see the notes after them.", "values": {"formation_energy_eV_per_atom": -0.207, "energy_above_hull_meV_per_atom": 51, "cohesive_energy_eV_per_atom": 3.52, "band_gap_eV": 0.0, "states_at_fermi_level_per_eV_per_atom": 0.53, "unenhanced_sommerfeld_coefficient_mJ_per_K2_per_mol_of_atoms": 1.25, "density_g_per_cm3": 7.36, "volume_Å3_per_atom": 19.86, "magnetic_order": "antiferromagnetic", "kind_of_order_is_decided_in_this_method": true, "net_moment_μB_per_formula_unit": 0.0, "dimensions_of_bonding": 3, "is_polar": false, "nearest_neighbours_Å": {"In–In": 2.88, "Ti–In": 2.93}, "neighbours": {"Ti": "9 In at 2.93 to 3.07 Å and 3 Ti (2 at 3.09 and 1 at 3.14 Å) [cuboctahedron]", "In1": "4 Ti at 2.93 Å and 8 In at 3.13 Å [cuboctahedron]", "In2": "4 In at 2.94 Å and 8 Ti at 3.07 Å [cuboctahedron]", "In3": "6 In at 2.88 to 3.19 Å and 6 Ti (2 at 2.97, 2 at 3.03 and 2 at 3.04 Å) [cuboctahedron]"}, "lowest_mixture_of_other_formulas": [{"formula": "TiIn", "space_group": "P4/mmm", "share_of_atoms": 0.533, "formation_energy_eV_per_atom": -0.263, "structure_is_from": "the Materials Project"}, {"formula": "Ti2In5", "space_group": "P4/mbm", "share_of_atoms": 0.467, "formation_energy_eV_per_atom": -0.251, "structure_is_from": "the Materials Project"}], "energy_above_that_mixture_meV_per_atom": 51}, "structure": {"cell": {"a": 6.774, "c": 4.327}, "sites": [["Ti", "4j", 0.1998, 0.3828, 0], ["In", "1a", 0, 0, 0], ["In", "1d", 0.5, 0.5, 0.5], ["In", "4k", 0.1064, 0.6844, 0.5]], "relaxed_in": "r²SCAN", "before_relaxation": {"source": "a calculated one from the Alexandria database", "space_group": "P4/m", "cell": {"a": 6.818, "c": 4.318}, "sites": [["Ti", "4j", 0.2006, 0.3823, 0], ["In", "1a", 0, 0, 0], ["In", "1d", 0.5, 0.5, 0.5], ["In", "4k", 0.1062, 0.6842, 0.5]]}}, "notes_on_the_results": {"notes": ["The relaxed crystal is itself among the listed phases, one built by analogy with a form of Ti₂Ga₃.", "Only some starts reach its moments, and DFT often gives such a metal moments that the real one lacks, so this one's may not be real."]}, "run_times": {"relaxation_and_ground_state": ["The learned potential PET-MAD, first guess at the structure, which DFT may not use (10 atoms): 11 s on 4 vCPUs (Intel Xeon).", "r²SCAN single point, 18 runs: from 5 s (10 atoms, 160 k-points, light settings) to 64 s (10 atoms, 160 k-points, spin-polarised, light settings) on 4 vCPUs, summing to 7.0 min.", "r²SCAN single point, 3 runs (20 atoms, spin-polarised): from 10 s (100 k-points, light settings) to 12 s (6×6×6 k-mesh) on 16 vCPUs (AMD EPYC), summing to 32 s.", "r²SCAN single point (10 atoms, 160 k-points, spin-polarised, light settings): 3 s on one H100 GPU.", "r²SCAN relaxation, 2 runs (10 atoms, 192 k-points): 10 s (4 steps) and 18 s (5 steps) on 4 vCPUs.", "r²SCAN relaxation (20 atoms, 6×6×6 k-mesh, spin-polarised, 5 steps): 22 s on 16 vCPUs (AMD EPYC).", "r²SCAN single point with band energies (20 atoms, 6×6×6 k-mesh, bands at 89 k-points, spin-polarised): 4 s on one H100 GPU.", "Together these used 45 vCPU-minutes and 7 s of an H100."]}}